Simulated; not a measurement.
{"formula": "Ti4MoCu", "space_group": "P4/mmm", "property": "Bader charges", "method": {"name": "r²SCAN, with Bader's analysis of the density", "program": "our DFT code", "known_error": "In our tests on over 100 crystals, our DFT code's and VASP's mean charges of an element differed by 0.01 e in the median, and by about 0.3 e at most, in perchlorates, where our DFT code's match a calculation with all the electrons."}, "notes": ["Sites are numbered by element in the order of the structure's list, and are given only where an element's atoms differ by 0.05 e or more.", "A Bader charge is not an oxidation state: in a salt it's usually smaller, and in an alloy it also counts how the atoms share the space.", "Our own script averages the atoms' charges, and gives any maximum of the density on a bond between two like atoms of a non-metal or metalloid to those atoms.", "Electrons between the atoms, as in an electride, count as an atom's unless the density has a maximum there."], "caution": "The crystal's structure or ground state is in some doubt; see the notes after the results.", "structure": {"cell": {"a": 3.154, "c": 9.482}, "sites": [["Ti", "2g", 0, 0, 0.3422], ["Ti", "2h", 0.5, 0.5, 0.1579], ["Mo", "1a", 0, 0, 0], ["Cu", "1d", 0.5, 0.5, 0.5]], "relaxed_in": "r²SCAN", "starting_structure": "a calculated one from the Alexandria database"}, "values": {"mean_charges_e": {"Ti": 0.7, "Mo": -1.4, "Cu": -1.38}, "charges_of_unlike_sites_e": {"Ti1": 0.63, "Ti2": 0.76}, "mean_basin_volumes_Å3": {"Ti": 13.3, "Mo": 22.0, "Cu": 19.2}}, "ground_state": {"method": "r²SCAN", "program": "our DFT code", "energy_above_hull_meV_per_atom": 81, "magnetic_order": "ferromagnetic", "kind_of_order_is_decided_in_this_method": false}, "notes_on_the_results": {"notes": ["The remaining notes are on the crystal's structure and ground state.", "The magnetic order is undecided, since the lowest states are too close to rank with confidence. DFT often gives a metal weak moments that the real one lacks, so this one's may not be real."]}, "run_times": {"this_property": ["Our DFT code, r²SCAN single point with Bader charges (6 atoms, 968 k-points, spin-polarised): 57 s on 4 vCPUs (Intel Xeon)."]}}